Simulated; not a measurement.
{"material": "amorphous Zr₅₃Al₃₆Ta₁₁ oxide", "nominal_atomic_percent": {"Al": 12.52, "O": 65.22, "Ta": 3.83, "Zr": 18.43}, "how_its_cells_were_made": "The learned potential PET-MAD-S 1.6 cooled 6 melts of about 98 atoms (starting temperature 3800 to 3900 K) at 83 to 86 K/ps, with its pressure corrected to DFT's, to 45% of their starting temperature, and then to 300 K in a few ps. VASP, in r²SCAN+rVV10 without spin, then relaxed each glass's atoms and volume at 0 K. Springs kept the hot anions from pairing. So fast a quench leaves more disorder than a real glass has, and the composition may really crystallise or unmix.", "cell": "Number 6 of 6. One cell's values scatter about the glass's.", "atoms_in_the_cell": {"Al": 12, "O": 64, "Ta": 4, "Zr": 18}, "structure": {"method": "A learned potential's quench, last relaxed in r²SCAN+rVV10 by our DFT code.", "cubic_cell_side_angstrom": 10.546, "positions_angstrom": {"Al": [[8.12, 2.86, 5.84], [5.61, 5.75, 8.12], [1.83, 10.34, 9.15], [1.97, 1.19, 1.01], [9.14, 10.12, 2.56], [9.64, 1.33, 10.35], [2.65, 3.7, 9.48], [0.59, 2.58, 5.51], [8.43, 5.63, 6.79], [5.52, 8.47, 9.99], [0.84, 4.41, 7.62], [6.8, 0.49, 5.09]], "O": [[7.01, 6.46, 7.38], [10.16, 6.84, 0.02], [2.58, 7.16, 10.46], [5.13, 4.82, 5.11], [1.3, 4.28, 5.71], [2.78, 4.56, 2.39], [7.5, 10.49, 3.46], [8.93, 2.91, 10.04], [7.85, 10.44, 6.37], [5.08, 0.14, 5.7], [1.47, 6.36, 7.58], [5.57, 1.26, 8.39], [10.43, 0.65, 3.21], [9.81, 8.93, 3.75], [9.67, 5.17, 7.91], [5.84, 2.39, 0.46], [6.74, 2.25, 5.01], [1.91, 10.09, 0.41], [6.85, 8.25, 4.82], [6.49, 9.95, 0.7], [7.52, 5.69, 3.06], [4.0, 9.27, 9.33], [7.19, 7.65, 10.15], [4.95, 6.86, 9.29], [9.04, 7.19, 6.07], [5.33, 5.02, 1.94], [10.17, 6.14, 3.85], [1.76, 7.04, 2.31], [3.73, 8.6, 6.79], [5.22, 2.56, 3.01], [2.87, 0.52, 7.93], [3.66, 4.72, 10.51], [7.93, 2.9, 2.73], [8.06, 2.5, 7.52], [1.64, 1.18, 5.09], [0.31, 2.63, 7.3], [5.89, 4.09, 8.41], [2.9, 2.24, 10.45], [0.37, 3.19, 3.77], [4.4, 7.64, 3.46], [8.04, 4.55, 5.46], [2.77, 3.89, 7.74], [2.85, 1.71, 2.41], [2.73, 5.94, 4.78], [0.25, 0.64, 9.14], [4.15, 5.99, 7.12], [10.19, 4.33, 1.63], [0.98, 4.25, 9.46], [1.36, 8.69, 8.71], [9.03, 8.66, 8.24], [1.16, 8.17, 5.39], [9.8, 9.36, 0.99], [2.57, 9.72, 4.05], [5.04, 0.06, 2.92], [0.03, 10.03, 6.44], [7.75, 8.02, 2.2], [0.37, 1.87, 0.95], [6.18, 9.15, 8.28], [8.65, 0.98, 1.38], [7.68, 5.04, 10.44], [8.31, 0.57, 9.3], [9.48, 1.86, 5.42], [5.19, 7.67, 1.14], [3.61, 2.79, 5.29]], "Ta": [[3.41, 4.53, 5.99], [0.72, 10.05, 4.65], [9.78, 2.63, 2.37], [4.6, 10.42, 7.71]], "Zr": [[3.56, 6.31, 1.49], [9.71, 4.86, 10.17], [0.19, 7.91, 7.2], [6.57, 1.22, 1.92], [7.43, 8.5, 6.85], [9.51, 0.99, 7.48], [1.19, 5.12, 3.59], [3.14, 7.38, 8.46], [0.96, 8.07, 0.74], [6.4, 4.12, 3.83], [3.64, 1.13, 4.19], [5.92, 8.81, 2.84], [6.9, 2.66, 9.19], [6.88, 6.24, 1.16], [8.58, 7.23, 3.95], [4.08, 3.25, 1.41], [3.18, 7.91, 4.99], [8.31, 9.22, 10.15]]}}, "density": {"method": "The volume that VASP's r²SCAN+rVV10 gave after the learned potential's quench.", "known_error": "It was 4% from the measured density (root mean square) in 45 oxide glasses and dense films.", "g_per_cm3": 5.26}, "thermal_conductivity": {"method": "Calculated by the harmonic theory of Allen and Feldman, in r²SCAN+rVV10 without spin, by our plane-wave PAW DFT code. That relaxed the cell's atoms again at its volume, to 0.003 eV/Å, and found its force constants by perturbation theory, at 500 eV and Γ. They were interpolated to 4×4×4 wavevectors, with the long-ranged forces of the Born charges. A mode's diffusivity sums its couplings to the others by the heat flux, and we gave that sum's delta function a Gaussian's standard deviation of 1.3 meV, which is four spacings of the lower half of the modes. The modes have Bose–Einstein statistics, and the structure is frozen at every temperature. Anharmonicity, the long free paths of sound waves, any electrons' heat and a film's interfaces are left out.", "known_error": "It usually reads low, and it failed its check on films. For about 55 bulk oxide glasses at room temperature, it gave a median 0.8 of the measured value, and 0.65 to 1.1 for eight in ten. About a quarter of those were measured as diffusivities, which we multiplied by our own heat capacities. For 19 oxide and nitride films the median was 0.8 too, but that range was 0.5 to 1.6, and it predicted the changes between one laboratory's films no better than assuming none. In–Zn and In–Ga–Zn oxides read 0.45 to 0.75, and no oxide of Hf or Zr could be checked. Other temperatures are nearly unchecked, and the cold values can be much lower still, as Si₃N₄'s was at 100 K.", "at_300_k_w_per_m_k": 1.02, "along_x_y_and_z_at_300_k_w_per_m_k": [1.04, 1.04, 0.998], "by_temperature_w_per_m_k": {"100 K": 0.483, "150 K": 0.689, "200 K": 0.839, "250 K": 0.947, "300 K": 1.02, "400 K": 1.12, "500 K": 1.18, "600 K": 1.21}}, "dielectric_response": {"method": "Perturbation theory in r²SCAN+rVV10 by our DFT code, on a shifted 2×2×2 mesh, with the ions' part from the harmonic modes at Γ. One soft mode can dominate that part in a cell.", "known_error": "These weren't themselves checked against measurements. In 356 oxide cells both constants were a median 2% above those of a method in VASP, whose static constant erred by about 25% against measured oxides. That one was 1.6 to 1.8 times too high for five of nine films with much La or Zr, and only 0.4 to 0.6 of the four highest measured constants, those of Nb₂O₅, SrTa₂O₆, LaLuO₃ and a bismuth borate.", "electronic_dielectric_constant": 4.12, "static_dielectric_constant": 19.0, "mean_born_charges_e": {"Al": 2.98, "O": -2.35, "Ta": 5.71, "Zr": 5.1}}, "run_times": ["r²SCAN+rVV10 relaxation, perturbation theory with a field and Allen–Feldman sums in our DFT code (98 atoms): 440 s on 16 vCPUs (AMD EPYC)."]}